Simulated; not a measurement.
{"material": "Ta on InGaP₂(001)", "family": "semiconductors under one contact", "design": {"semiconductor": "InGaP2", "face": "(001)", "contact": "Ta"}, "name": "Ta on InGaP₂(001)", "semiconductor": "InGaP2", "semiconductor_face": "(001)", "contact": "Ta", "contact_structure": "bcc", "contact_space_group": "Im-3m", "spin": "none, so any magnetic order is left out", "terminating_element": null, "segregated_element": null, "method": "Periodic cells of alternating semiconductor and contact, each with two interfaces and its own orientation of the contact, which takes the strain. The learned potential PET-MAD chose each cell's endings and arrangement. Our DFT code then relaxed all but the semiconductor's middle in r²SCAN (PAW, 480 eV). A barrier joins r²SCAN's Fermi level to the bulk's HSE06 band edges through the electrostatic potential in that middle, with spin–orbit coupling in the valence edge. It and the interface energy are means of the cell's two interfaces. The interface energy is against the bulk semiconductor and the strained contact, whose strain energy is the learned potential's, at the chemical potentials given, which are in the middle of any range that is left free, and against the pure element for any added atoms. That with no reservoir has each cell at the potentials that favour it least, of those that the two crystals allow with the difference between the two mixed elements held as given. A relaxation has settled once its forces are under 0.12 eV/Å and the next step promises under 0.03 eV, or once they are under 0.35 eV/Å and two steps have gained under 0.03 eV.", "check_against_measurements": {"summary": "The calculated electron barriers were compared with 84 published values, for cleanly laid metals and a few silicides on 16 semiconductors, and their difference between two semiconductors under one contact was 0.42 eV off (root mean square), or 0.38 eV without two partly finished cases. Diamond, SiC, GaN and ZnO were then set aside, as their barriers had been 0.6 to 1.2 eV off in separate checks of changing the contact, and on the other eleven it was 0.30 eV off, against 0.58 eV for predicting none, with barriers that were 0.16 eV too low on average, and nearly 0.4 eV on ZnS, ZnTe and CdTe. The difference between two contacts on one III–V crystal was worse than predicting none, and so was that between two nitrides or other such compounds on Si or Ge. On Ge, counting a later comparison, six of the seven contacts that were calculated under 0.35 eV measure 0.49 to 0.60. The ordered alloys, InAs, GaSb, AlSb, AlP, BP, BAs, BeTe, CdSe, the polar faces of CdS, compound contacts on any of these but Si and Ge, hole barriers, interface energies and the effect of changing the face are unchecked.", "properties": {"electron barrier": {"bar": "missed, with an error in a change of 0.42 eV, against a bar of 0.40 and 1.50 for predicting no change, once two partly finished cases are counted", "least_change_taken_as_resolved": "0.45 eV"}}, "failed": {"a barrier's change between two contacts on one III–V crystal": "an error in a change of 0.22 eV, against a bar of 0.40 and 0.17 for predicting no change", "a barrier's change between two nitrides or other such compounds on Si or Ge": "an error in a change of 0.36 eV, against a bar of 0.40 and 0.26 for predicting no change"}}, "notes": ["every interface is clean and at 0 K; the search lets the outer 3 to 4 Å of each crystal mix, which for a reactive metal can take up most or all of the contact, as that may be only 11 Å thick", "the search is short and can miss the lowest arrangement, and the barriers have no image lowering or band bending", "the k-mesh is shifted to leave out the zone's centre, so states at a band's very edge aren't sampled; a negative barrier means that the Fermi level lies in the band, and its size is rough", "VASP supplied the band edges' small steps from the k-mesh to the true extrema, and the spin–orbit shift", "the two mixed elements' chemical potentials differ as the energies of formation of InP and GaP do, or as nearly as the contact allows", "InGaP₂ is an ordered crystal, which stands for the alloy with equal parts"], "caution": "Some of these results are doubtful; see the notes after them.", "electron_barrier_eV": 0.91, "hole_barrier_eV": 0.82, "hse06_band_gap_eV": 1.73, "interface_energy_J_per_m2": 0.07, "interface_energy_with_no_reservoir_J_per_m2": 0.32, "values_are": "means over the cells", "cells_without_a_result": 0, "barrier_standard_error_eV": 0.11, "barrier_standard_error_is": "from the difference between a cell's two interfaces", "chemical_potentials_against_the_elements_eV": {"In": -0.35, "Ga": -0.64, "P": -0.35, "Ta": 0.0}, "cells": [{"contact_face": "(100)", "contact_strains_percent": [-4.3, -4.3], "area_angstrom2": 80.1, "formula": "Ga17In20P42Ta64", "electron_barrier_eV": 0.92, "hole_barrier_eV": 0.81, "interface_energy_J_per_m2": -0.07, "rough_electron_barriers_at_the_semiconductors_upper_and_lower_faces_from_the_field_in_its_middle_eV": [1.15, 0.69], "depth_of_the_deepest_atom_whose_bonding_differs_from_the_bulks_angstrom": 4.2, "k_mesh": [4, 4, 1], "largest_force_eV_per_angstrom": 0.107, "relaxation_settled": true, "thickest_mixed_layer_angstrom": 0.0, "contact_atoms": 64, "contact_atoms_over_3.6_angstrom_from_the_semiconductors": 34, "structure_from_the_learned_potential": {"lattice_angstrom": [[4.002, 8.004, 0.0], [-8.004, 4.002, 0.0], [-3.126, 2.236, 35.704]], "species": ["Ta", "Ta", "Ta", "Ta", "Ta", "Ta", "Ta", "Ta", "Ta", "Ta", "Ta", "Ta", "Ta", "Ta", "Ta", "Ta", "P", "P", "P", "P", "P", "P", "In", "In", "In", "In", "In", "P", "P", "P", "P", "P", "Ga", "Ga", "Ga", "Ga", "Ga", "P", "P", "P", "P", "P", "In", "In", "In", "In", "In", "P", "P", "P", "P", "P", "Ga", "Ga", "Ga", "Ga", "Ga", "P", "P", "P", "P", "P", "In", "In", "In", "In", "In", "P", "P", "P", "P", "P", "Ga", "Ga", "Ga", "Ga", "Ga", "P", "P", "P", "P", "P", "In", "In", "In", "In", "In", "Ga", "Ga", "P", "P", "P", "P", "P", "P", "Ta", "Ta", "Ta", "Ta", "Ta", "Ta", "Ta", "Ta", "Ta", "Ta", "Ta", "Ta", "Ta", "Ta", "Ta", "Ta", "Ta", "Ta", "Ta", "Ta", "Ta", "Ta", "Ta", "Ta", "Ta", "Ta", "Ta", "Ta", "Ta", "Ta", "Ta", "Ta", "Ta", "Ta", "Ta", "Ta", "Ta", "Ta", "Ta", "Ta", "Ta", "Ta", "Ta", "Ta", "Ta", "Ta", "Ta", "Ta"], "cartesian_positions_angstrom": [[-2.614, 1.434, -14.592], [2.412, 6.436, -14.598], [0.382, 2.406, -14.573], [-0.603, 5.446, -14.588], [-6.639, 3.445, -14.555], [-4.597, 7.418, -14.566], [-3.624, 4.449, -14.564], [-1.591, 8.433, -14.571], [-3.6, 9.424, -12.856], [-4.61, 2.444, -12.86], [1.436, 4.462, -12.848], [-1.634, 3.421, -12.84], [-0.749, 0.384, -12.695], [0.486, 7.475, -12.811], [-5.627, 5.433, -12.673], [-2.587, 6.442, -12.679], [-0.528, 5.417, -11.895], [0.334, 2.469, -11.893], [-4.616, 7.503, -11.744], [-3.59, 4.371, -11.748], [-1.509, 8.45, -11.728], [-6.686, 3.42, -11.736], [-2.02, 1.592, -10.202], [2.058, 6.392, -10.311], [-2.067, 6.206, -9.765], [-5.965, 5.785, -9.773], [-2.008, 9.982, -9.607], [-0.088, 1.98, -8.395], [-4.168, 10.001, -8.369], [-3.855, 2.01, -8.361], [0.108, 6.057, -8.444], [-4.016, 6.007, -8.182], [-3.95, 3.98, -6.962], [-4.05, 8.041, -6.964], [-0.024, 0.016, -7.034], [0.009, 4.024, -7.115], [0.028, 7.991, -7.039], [-6.005, 3.984, -5.737], [1.956, 4.004, -5.715], [2.002, 8.003, -5.707], [-1.946, 4.005, -5.719], [-1.992, 8.017, -5.739], [-2.001, 10.005, -4.164], [-6.003, 6.003, -4.164], [2.001, 6.003, -4.164], [-2.001, 2.001, -4.164], [-2.001, 6.003, -4.164], [0.0, 10.005, -2.616], [-4.002, 6.003, -2.616], [-4.002, 10.005, -2.616], [0.0, 2.001, -2.616], [0.0, 6.003, -2.616], [-4.002, 4.002, -1.308], [-4.002, 8.004, -1.308], [0.0, 0.0, -1.308], [0.0, 4.002, -1.308], [0.0, 8.004, -1.308], [-6.003, 4.002, 0.0], [2.001, 4.002, 0.0], [2.001, 8.004, 0.0], [-2.001, 4.002, 0.0], [-2.001, 8.004, 0.0], [-2.001, 10.005, 1.549], [-6.003, 6.003, 1.549], [2.001, 6.003, 1.549], [-2.001, 2.001, 1.549], [-2.001, 6.003, 1.549], [0.0, 10.005, 3.098], [-4.002, 6.003, 3.098], [-4.002, 10.005, 3.098], [0.0, 2.001, 3.098], [0.0, 6.003, 3.098], [-4.002, 4.002, 4.406], [-4.002, 8.004, 4.406], [0.0, 0.0, 4.406], [0.0, 4.002, 4.406], [0.0, 8.004, 4.406], [-6.03, 3.994, 5.71], [2.004, 3.984, 5.693], [2.017, 7.985, 5.752], [-1.995, 3.98, 5.736], [-1.995, 7.998, 5.73], [-1.616, 10.0, 7.206], [-1.505, 1.986, 7.298], [-6.456, 6.008, 7.23], [-1.37, 5.986, 7.156], [1.484, 5.946, 7.22], [-3.719, 2.832, 8.874], [-4.654, 5.521, 9.171], [-5.738, 8.713, 9.629], [1.232, 7.674, 9.666], [-2.794, 9.652, 9.645], [-0.689, 3.716, 9.726], [-7.703, 4.644, 9.768], [-1.77, 6.656, 9.692], [-1.762, 1.7, 10.558], [-6.702, 6.671, 10.651], [-2.73, 4.635, 10.743], [-3.765, 7.653, 10.682], [-4.758, 10.684, 10.712], [-0.759, 8.678, 10.691], [0.264, 5.689, 10.756], [-5.74, 3.596, 10.789], [-0.727, 3.645, 12.476], [-5.745, 8.669, 12.481], [1.259, 7.706, 12.474], [-7.757, 4.684, 12.486], [-2.753, 9.656, 12.479], [-4.746, 5.645, 12.446], [-3.72, 2.641, 12.479], [-1.746, 6.671, 12.485], [-0.743, 8.666, 14.187], [0.262, 5.671, 14.169], [-4.747, 10.675, 14.177], [-3.747, 7.66, 14.175], [-2.74, 4.662, 14.173], [-1.737, 1.669, 14.217], [-6.734, 6.664, 14.183], [-5.74, 3.661, 14.175], [-2.743, 9.666, 15.921], [-1.741, 6.665, 15.921], [1.262, 7.667, 15.93], [-5.738, 8.668, 15.922], [-4.737, 5.666, 15.931], [-3.741, 2.667, 15.936], [-0.734, 3.671, 15.928], [-7.738, 4.667, 15.927], [-4.736, 10.672, 17.677], [-3.735, 7.668, 17.681], [-0.735, 8.664, 17.668], [0.267, 5.667, 17.677], [-6.739, 6.671, 17.678], [-5.743, 3.671, 17.666], [-2.737, 4.669, 17.68], [-1.735, 1.665, 17.674], [1.28, 7.662, 19.431], [-5.737, 8.671, 19.416], [-2.736, 9.672, 19.417], [-1.729, 6.657, 19.429], [-0.74, 3.665, 19.422], [-7.752, 4.68, 19.433], [-4.74, 5.676, 19.429], [-3.735, 2.665, 19.401]]}, "structure_relaxed_in_r2scan": {"lattice_angstrom": [[4.002, 8.004, 0.0], [-8.004, 4.002, 0.0], [-3.103, 2.237, 35.799]], "species": ["Ta", "Ta", "Ta", "Ta", "Ta", "Ta", "Ta", "Ta", "Ta", "Ta", "Ta", "Ta", "Ta", "Ta", "Ta", "Ta", "P", "P", "P", "P", "P", "P", "In", "In", "In", "In", "In", "P", "P", "P", "P", "P", "Ga", "Ga", "Ga", "Ga", "Ga", "P", "P", "P", "P", "P", "In", "In", "In", "In", "In", "P", "P", "P", "P", "P", "Ga", "Ga", "Ga", "Ga", "Ga", "P", "P", "P", "P", "P", "In", "In", "In", "In", "In", "P", "P", "P", "P", "P", "Ga", "Ga", "Ga", "Ga", "Ga", "P", "P", "P", "P", "P", "In", "In", "In", "In", "In", "Ga", "Ga", "P", "P", "P", "P", "P", "P", "Ta", "Ta", "Ta", "Ta", "Ta", "Ta", "Ta", "Ta", "Ta", "Ta", "Ta", "Ta", "Ta", "Ta", "Ta", "Ta", "Ta", "Ta", "Ta", "Ta", "Ta", "Ta", "Ta", "Ta", "Ta", "Ta", "Ta", "Ta", "Ta", "Ta", "Ta", "Ta", "Ta", "Ta", "Ta", "Ta", "Ta", "Ta", "Ta", "Ta", "Ta", "Ta", "Ta", "Ta", "Ta", "Ta", "Ta", "Ta"], "cartesian_positions_angstrom": [[-2.63, 1.43, -14.678], [2.36, 6.428, -14.681], [0.333, 2.376, -14.643], [-0.636, 5.444, -14.671], [-6.682, 3.445, -14.636], [-4.641, 7.397, -14.618], [-3.658, 4.452, -14.623], [-1.625, 8.42, -14.664], [-3.636, 9.408, -12.947], [-4.642, 2.444, -12.955], [1.4, 4.441, -12.956], [-1.678, 3.43, -12.954], [-0.817, 0.304, -12.707], [0.446, 7.511, -12.908], [-5.67, 5.41, -12.649], [-2.635, 6.449, -12.661], [-0.527, 5.444, -11.931], [0.247, 2.437, -11.929], [-4.668, 7.516, -11.705], [-3.618, 4.344, -11.724], [-1.534, 8.471, -11.73], [-6.726, 3.374, -11.724], [-1.946, 1.545, -10.123], [2.039, 6.463, -10.266], [-2.107, 6.25, -9.773], [-5.904, 5.714, -9.766], [-2.004, 10.01, -9.595], [-0.031, 1.98, -8.38], [-4.173, 9.98, -8.361], [-3.835, 2.021, -8.367], [0.091, 6.056, -8.462], [-4.0, 5.998, -8.14], [-3.929, 3.969, -6.947], [-4.049, 8.037, -6.952], [-0.009, 0.0, -7.034], [0.022, 4.03, -7.122], [0.032, 7.992, -7.053], [-5.994, 3.982, -5.73], [1.955, 4.007, -5.707], [2.006, 8.004, -5.71], [-1.926, 4.003, -5.712], [-1.985, 8.02, -5.736], [-2.001, 10.005, -4.164], [-6.003, 6.003, -4.164], [2.001, 6.003, -4.164], [-2.001, 2.001, -4.164], [-2.001, 6.003, -4.164], [0.0, 10.005, -2.616], [-4.002, 6.003, -2.616], [-4.002, 10.005, -2.616], [0.0, 2.001, -2.616], [0.0, 6.003, -2.616], [-4.002, 4.002, -1.308], [-4.002, 8.004, -1.308], [0.0, 0.0, -1.308], [0.0, 4.002, -1.308], [0.0, 8.004, -1.308], [-6.003, 4.002, 0.0], [2.001, 4.002, 0.0], [2.001, 8.004, 0.0], [-2.001, 4.002, 0.0], [-2.001, 8.004, 0.0], [-2.001, 10.005, 1.549], [-6.003, 6.003, 1.549], [2.001, 6.003, 1.549], [-2.001, 2.001, 1.549], [-2.001, 6.003, 1.549], [0.0, 10.005, 3.098], [-4.002, 6.003, 3.098], [-4.002, 10.005, 3.098], [0.0, 2.001, 3.098], [0.0, 6.003, 3.098], [-4.002, 4.002, 4.406], [-4.002, 8.004, 4.406], [0.0, 0.0, 4.406], [0.0, 4.002, 4.406], [0.0, 8.004, 4.406], [-6.024, 4.012, 5.691], [2.015, 3.994, 5.685], [2.024, 7.999, 5.747], [-2.013, 3.982, 5.733], [-1.998, 8.012, 5.722], [-1.636, 10.027, 7.205], [-1.475, 1.992, 7.302], [-6.477, 6.023, 7.211], [-1.383, 5.996, 7.134], [1.458, 5.961, 7.208], [-3.714, 2.774, 8.913], [-4.658, 5.47, 9.095], [-5.726, 8.679, 9.611], [1.195, 7.693, 9.654], [-2.75, 9.666, 9.624], [-0.731, 3.684, 9.708], [-7.67, 4.645, 9.753], [-1.824, 6.631, 9.657], [-1.744, 1.672, 10.618], [-6.72, 6.679, 10.705], [-2.748, 4.625, 10.778], [-3.77, 7.666, 10.746], [-4.767, 10.684, 10.728], [-0.773, 8.648, 10.752], [0.255, 5.664, 10.743], [-5.737, 3.591, 10.848], [-0.742, 3.647, 12.512], [-5.754, 8.673, 12.512], [1.252, 7.673, 12.505], [-7.76, 4.67, 12.526], [-2.759, 9.653, 12.542], [-4.748, 5.641, 12.474], [-3.73, 2.631, 12.494], [-1.768, 6.652, 12.527], [-0.756, 8.653, 14.208], [0.25, 5.66, 14.195], [-4.749, 10.666, 14.214], [-3.753, 7.649, 14.212], [-2.752, 4.651, 14.203], [-1.742, 1.66, 14.222], [-6.742, 6.662, 14.192], [-5.741, 3.648, 14.199], [-2.753, 9.658, 15.928], [-1.744, 6.642, 15.948], [1.255, 7.652, 15.921], [-5.756, 8.664, 15.927], [-4.752, 5.654, 15.959], [-3.749, 2.658, 15.946], [-0.741, 3.656, 15.942], [-7.743, 4.674, 15.938], [-4.745, 10.669, 17.711], [-3.742, 7.666, 17.713], [-0.747, 8.646, 17.708], [0.259, 5.667, 17.731], [-6.746, 6.662, 17.74], [-5.758, 3.66, 17.716], [-2.754, 4.654, 17.728], [-1.752, 1.643, 17.717], [1.272, 7.652, 19.471], [-5.75, 8.669, 19.45], [-2.753, 9.662, 19.44], [-1.752, 6.636, 19.459], [-0.748, 3.657, 19.452], [-7.768, 4.673, 19.46], [-4.744, 5.677, 19.463], [-3.746, 2.648, 19.426]]}}, {"contact_face": "(211)", "contact_strains_percent": [0.9, -1.1], "area_angstrom2": 80.1, "formula": "Ga20In20P47Ta59", "electron_barrier_eV": 1.0, "hole_barrier_eV": 0.74, "interface_energy_J_per_m2": 0.1, "rough_electron_barriers_at_the_semiconductors_upper_and_lower_faces_from_the_field_in_its_middle_eV": [0.91, 1.08], "k_mesh": [6, 2, 1], "largest_force_eV_per_angstrom": 0.106, "relaxation_settled": true, "thickest_mixed_layer_angstrom": 2.4, "contact_atoms": 59, "contact_atoms_over_3.6_angstrom_from_the_semiconductors": 30, "structure_from_the_learned_potential": {"lattice_angstrom": [[4.002, 4.002, 0.0], [-12.006, 8.004, 0.0], [5.768, -3.164, 37.478]], "species": ["Ta", "Ta", "Ta", "Ta", "Ta", "Ta", "Ta", "Ta", "Ta", "Ta", "Ta", "Ta", "P", "Ta", "Ta", "Ta", "Ta", "Ta", "P", "P", "P", "P", "P", "In", "In", "In", "In", "In", "P", "P", "P", "P", "P", "Ga", "Ga", "Ga", "Ga", "Ga", "P", "P", "P", "P", "P", "In", "In", "In", "In", "In", "P", "P", "P", "P", "P", "Ga", "Ga", "Ga", "Ga", "Ga", "P", "P", "P", "P", "P", "In", "In", "In", "In", "In", "P", "P", "P", "P", "P", "Ga", "Ga", "Ga", "Ga", "Ga", "P", "P", "P", "P", "P", "In", "In", "In", "In", "In", "P", "P", "P", "P", "P", "Ga", "Ga", "Ga", "Ga", "Ta", "Ga", "Ta", "P", "P", "P", "P", "Ta", "Ta", "Ta", "Ta", "P", "P", "Ta", "Ta", "Ta", "Ta", "Ta", "Ta", "Ta", "Ta", "Ta", "Ta", "Ta", "Ta", "Ta", "Ta", "Ta", "Ta", "Ta", "Ta", "Ta", "Ta", "Ta", "Ta", "Ta", "Ta", "Ta", "Ta", "Ta", "Ta", "Ta", "Ta", "Ta", "Ta", "Ta", "Ta", "Ta", "Ta"], "cartesian_positions_angstrom": [[-7.746, 7.796, -15.458], [-5.766, 9.742, -15.409], [-4.446, 4.415, -15.295], [-1.205, 1.016, -15.258], [-2.433, 6.408, -15.288], [0.864, 2.969, -15.219], [-10.883, 7.988, -14.102], [-5.299, 6.797, -14.121], [-2.118, 3.326, -13.989], [-3.439, 8.927, -14.062], [-0.188, 5.398, -13.936], [-8.858, 9.939, -13.883], [-8.691, 7.113, -13.267], [-6.292, 9.214, -12.672], [-3.052, 5.614, -12.584], [0.186, 2.095, -12.56], [-5.377, 3.923, -12.476], [2.005, 4.288, -12.409], [-6.781, 6.737, -12.127], [-3.296, 2.841, -11.892], [-7.74, 11.316, -11.921], [-4.118, 7.769, -11.964], [-0.816, 4.214, -11.841], [1.954, 2.504, -10.011], [-1.869, 6.26, -9.914], [-5.919, 5.498, -9.909], [-6.02, 9.799, -9.905], [-1.99, 1.679, -9.803], [-8.071, 10.017, -8.391], [-7.971, 5.996, -8.379], [-3.949, 6.023, -8.352], [0.042, 2.031, -8.318], [0.028, 6.006, -8.25], [-8.021, 8.014, -7.063], [-3.968, 4.04, -7.009], [-4.019, 8.013, -7.026], [0.029, -0.004, -7.043], [-0.009, 3.999, -6.976], [-9.997, 7.993, -5.721], [-1.999, 8.011, -5.723], [-6.023, 8.007, -5.729], [2.025, 4.001, -5.714], [-2.0, 4.003, -5.684], [-6.003, 10.005, -4.164], [-2.001, 6.003, -4.164], [-6.003, 6.003, -4.164], [2.001, 2.001, -4.164], [-2.001, 2.001, -4.164], [-8.004, 6.003, -2.616], [0.0, 6.003, -2.616], [-4.002, 6.003, -2.616], [-8.004, 10.005, -2.616], [0.0, 2.001, -2.616], [-8.004, 8.004, -1.308], [-4.002, 4.002, -1.308], [-4.002, 8.004, -1.308], [0.0, 0.0, -1.308], [0.0, 4.002, -1.308], [-10.005, 8.004, 0.0], [-2.001, 8.004, 0.0], [-6.003, 8.004, 0.0], [2.001, 4.002, 0.0], [-2.001, 4.002, 0.0], [-6.003, 10.005, 1.549], [-2.001, 6.003, 1.549], [-6.003, 6.003, 1.549], [2.001, 2.001, 1.549], [-2.001, 2.001, 1.549], [-8.004, 6.003, 3.098], [0.0, 6.003, 3.098], [-4.002, 6.003, 3.098], [-8.004, 10.005, 3.098], [0.0, 2.001, 3.098], [-8.004, 8.004, 4.406], [-4.002, 4.002, 4.406], [-4.002, 8.004, 4.406], [0.0, 0.0, 4.406], [0.0, 4.002, 4.406], [-10.018, 7.974, 5.735], [-1.999, 7.972, 5.721], [-5.989, 7.986, 5.667], [1.996, 4.031, 5.747], [-2.001, 4.041, 5.694], [-5.887, 6.009, 7.222], [-2.103, 2.087, 7.273], [-6.02, 9.931, 7.268], [1.989, 1.995, 7.267], [-2.062, 5.981, 7.33], [-7.923, 5.859, 8.682], [-8.027, 9.62, 8.791], [-0.047, 2.097, 8.797], [-0.069, 6.3, 8.9], [-4.033, 5.9, 8.973], [-3.446, 7.968, 9.974], [0.175, 4.191, 9.978], [-8.11, 7.634, 10.174], [-7.66, 10.968, 10.675], [-4.551, 4.186, 10.84], [-2.356, 2.653, 11.097], [0.12, 1.539, 11.201], [-0.865, 5.779, 11.812], [-9.584, 9.895, 11.864], [-4.832, 8.864, 11.906], [-6.006, 5.945, 12.012], [-9.683, 7.143, 12.51], [1.032, 4.123, 12.538], [-7.432, 8.848, 12.593], [-2.568, 7.501, 12.618], [-4.058, 5.472, 13.165], [-0.864, 2.406, 13.287], [-8.562, 11.372, 13.857], [-3.826, 2.804, 13.899], [-1.772, 4.749, 13.931], [-7.489, 5.854, 14.005], [-5.33, 7.691, 14.039], [-10.581, 9.356, 14.085], [-6.341, 10.286, 15.276], [-8.284, 8.238, 15.301], [0.439, 3.672, 15.335], [-5.047, 4.873, 15.394], [-2.993, 6.905, 15.38], [-1.612, 1.608, 15.459], [-6.069, 7.18, 16.743], [-9.284, 10.599, 16.659], [-0.61, 5.974, 16.648], [-4.078, 9.189, 16.737], [-11.301, 8.59, 16.721], [-2.617, 3.975, 16.676], [-7.004, 9.568, 18.064], [1.713, 4.944, 18.069], [-5.702, 4.233, 18.09], [-9.012, 7.571, 18.071], [-0.28, 2.946, 18.039], [-3.691, 6.236, 18.07], [-7.974, 11.92, 19.429], [-3.306, 3.286, 19.377], [-6.726, 6.545, 19.459], [-9.969, 9.914, 19.423], [-1.304, 5.287, 19.354], [-4.72, 8.544, 19.484], [-0.929, 2.303, 20.727], [-4.367, 5.567, 20.756], [-7.668, 8.895, 20.812], [1.072, 4.297, 20.701], [-2.381, 7.562, 20.817], [-9.698, 6.912, 20.827]]}, "structure_relaxed_in_r2scan": {"lattice_angstrom": [[4.002, 4.002, 0.0], [-12.006, 8.004, 0.0], [5.854, -3.154, 37.518]], "species": ["Ta", "Ta", "Ta", "Ta", "Ta", "Ta", "Ta", "Ta", "Ta", "Ta", "Ta", "Ta", "P", "Ta", "Ta", "Ta", "Ta", "Ta", "P", "P", "P", "P", "P", "In", "In", "In", "In", "In", "P", "P", "P", "P", "P", "Ga", "Ga", "Ga", "Ga", "Ga", "P", "P", "P", "P", "P", "In", "In", "In", "In", "In", "P", "P", "P", "P", "P", "Ga", "Ga", "Ga", "Ga", "Ga", "P", "P", "P", "P", "P", "In", "In", "In", "In", "In", "P", "P", "P", "P", "P", "Ga", "Ga", "Ga", "Ga", "Ga", "P", "P", "P", "P", "P", "In", "In", "In", "In", "In", "P", "P", "P", "P", "P", "Ga", "Ga", "Ga", "Ga", "Ta", "Ga", "Ta", "P", "P", "P", "P", "Ta", "Ta", "Ta", "Ta", "P", "P", "Ta", "Ta", "Ta", "Ta", "Ta", "Ta", "Ta", "Ta", "Ta", "Ta", "Ta", "Ta", "Ta", "Ta", "Ta", "Ta", "Ta", "Ta", "Ta", "Ta", "Ta", "Ta", "Ta", "Ta", "Ta", "Ta", "Ta", "Ta", "Ta", "Ta", "Ta", "Ta", "Ta", "Ta", "Ta", "Ta"], "cartesian_positions_angstrom": [[-7.773, 7.864, -15.466], [-5.79, 9.8, -15.406], [-4.474, 4.451, -15.297], [-1.225, 1.061, -15.284], [-2.476, 6.457, -15.298], [0.818, 3.031, -15.243], [-10.894, 8.06, -14.099], [-5.359, 6.833, -14.116], [-2.168, 3.364, -13.983], [-3.474, 8.947, -14.067], [-0.229, 5.432, -13.937], [-8.874, 10.01, -13.901], [-8.699, 7.146, -13.262], [-6.292, 9.299, -12.646], [-3.151, 5.657, -12.566], [0.144, 2.144, -12.502], [-5.4, 3.924, -12.469], [1.988, 4.283, -12.435], [-6.732, 6.761, -12.079], [-3.351, 2.821, -11.867], [-7.749, 11.365, -11.913], [-4.161, 7.807, -11.939], [-0.914, 4.222, -11.827], [1.987, 2.464, -10.041], [-1.848, 6.293, -9.905], [-5.883, 5.46, -9.88], [-6.019, 9.785, -9.867], [-1.954, 1.671, -9.812], [-8.078, 9.995, -8.379], [-7.951, 5.97, -8.377], [-3.916, 6.013, -8.347], [0.07, 2.023, -8.329], [0.053, 5.99, -8.261], [-8.024, 7.989, -7.06], [-3.944, 4.026, -7.009], [-4.008, 8.004, -7.015], [0.026, -0.01, -7.044], [-0.003, 3.995, -6.984], [-10.0, 7.99, -5.721], [-1.98, 8.01, -5.724], [-6.021, 8.005, -5.73], [2.025, 4.003, -5.715], [-1.984, 3.999, -5.68], [-6.003, 10.005, -4.164], [-2.001, 6.003, -4.164], [-6.003, 6.003, -4.164], [2.001, 2.001, -4.164], [-2.001, 2.001, -4.164], [-8.004, 6.003, -2.616], [0.0, 6.003, -2.616], [-4.002, 6.003, -2.616], [-8.004, 10.005, -2.616], [0.0, 2.001, -2.616], [-8.004, 8.004, -1.308], [-4.002, 4.002, -1.308], [-4.002, 8.004, -1.308], [0.0, 0.0, -1.308], [0.0, 4.002, -1.308], [-10.005, 8.004, 0.0], [-2.001, 8.004, 0.0], [-6.003, 8.004, 0.0], [2.001, 4.002, 0.0], [-2.001, 4.002, 0.0], [-6.003, 10.005, 1.549], [-2.001, 6.003, 1.549], [-6.003, 6.003, 1.549], [2.001, 2.001, 1.549], [-2.001, 2.001, 1.549], [-8.004, 6.003, 3.098], [0.0, 6.003, 3.098], [-4.002, 6.003, 3.098], [-8.004, 10.005, 3.098], [0.0, 2.001, 3.098], [-8.004, 8.004, 4.406], [-4.002, 4.002, 4.406], [-4.002, 8.004, 4.406], [0.0, 0.0, 4.406], [0.0, 4.002, 4.406], [-10.01, 7.958, 5.721], [-1.997, 7.97, 5.731], [-5.986, 7.972, 5.672], [2.001, 4.03, 5.738], [-2.0, 4.022, 5.7], [-5.872, 6.006, 7.237], [-2.088, 2.064, 7.282], [-5.999, 9.921, 7.253], [2.024, 1.982, 7.23], [-2.04, 5.965, 7.324], [-7.91, 5.886, 8.687], [-8.006, 9.653, 8.788], [0.007, 2.057, 8.752], [-0.058, 6.26, 8.916], [-4.0, 5.884, 8.987], [-3.474, 7.98, 9.957], [0.123, 4.149, 9.957], [-8.233, 7.676, 10.149], [-7.659, 11.048, 10.621], [-4.462, 4.177, 10.917], [-2.335, 2.673, 11.19], [0.105, 1.617, 11.204], [-0.913, 5.804, 11.84], [-9.615, 9.991, 11.872], [-4.892, 8.865, 11.886], [-6.009, 5.883, 11.942], [-9.674, 7.167, 12.507], [0.931, 4.128, 12.55], [-7.515, 8.962, 12.616], [-2.643, 7.458, 12.558], [-4.14, 5.45, 13.25], [-0.916, 2.37, 13.312], [-8.612, 11.4, 13.898], [-3.866, 2.783, 13.932], [-1.84, 4.743, 13.944], [-7.484, 5.876, 13.979], [-5.379, 7.77, 14.047], [-10.626, 9.367, 14.073], [-6.368, 10.283, 15.302], [-8.325, 8.255, 15.32], [0.362, 3.644, 15.372], [-5.099, 4.876, 15.434], [-3.038, 6.904, 15.388], [-1.667, 1.576, 15.471], [-6.096, 7.208, 16.719], [-9.32, 10.6, 16.659], [-0.646, 5.956, 16.688], [-4.09, 9.204, 16.714], [-11.32, 8.587, 16.724], [-2.655, 3.952, 16.73], [-7.014, 9.582, 18.067], [1.712, 4.967, 18.1], [-5.682, 4.248, 18.111], [-9.017, 7.572, 18.066], [-0.286, 2.955, 18.071], [-3.683, 6.268, 18.08], [-7.944, 11.954, 19.484], [-3.288, 3.325, 19.427], [-6.704, 6.584, 19.491], [-9.94, 9.952, 19.472], [-1.284, 5.328, 19.386], [-4.7, 8.588, 19.517], [-0.888, 2.342, 20.79], [-4.327, 5.641, 20.796], [-7.638, 8.938, 20.865], [1.105, 4.336, 20.761], [-2.328, 7.633, 20.851], [-9.658, 6.948, 20.88]]}}, {"contact_face": "(110)", "contact_strains_percent": [4.9, -1.1], "area_angstrom2": 48.0, "formula": "Ga12In12P29Ta36", "electron_barrier_eV": 0.78, "hole_barrier_eV": 0.96, "interface_energy_J_per_m2": 0.11, "rough_electron_barriers_at_the_semiconductors_upper_and_lower_faces_from_the_field_in_its_middle_eV": [0.47, 1.09], "k_mesh": [6, 4, 1], "largest_force_eV_per_angstrom": 0.137, "relaxation_settled": true, "thickest_mixed_layer_angstrom": 0.7, "contact_atoms": 36, "contact_atoms_over_3.6_angstrom_from_the_semiconductors": 20, "structure_from_the_learned_potential": {"lattice_angstrom": [[4.002, 4.002, 0.0], [-8.004, 4.002, 0.0], [3.279, 0.443, 37.82]], "species": ["Ta", "Ta", "Ta", "Ta", "Ta", "Ta", "P", "Ta", "Ta", "Ta", "Ta", "Ta", "P", "P", "P", "In", "In", "In", "P", "P", "P", "Ga", "Ga", "Ga", "P", "P", "P", "In", "In", "In", "P", "P", "P", "Ga", "Ga", "Ga", "P", "P", "P", "In", "In", "In", "P", "P", "P", "Ga", "Ga", "Ga", "P", "P", "P", "In", "In", "In", "P", "P", "P", "Ga", "Ga", "Ga", "Ta", "P", "P", "P", "P", "Ta", "Ta", "Ta", "Ta", "Ta", "Ta", "Ta", "Ta", "Ta", "Ta", "Ta", "Ta", "Ta", "Ta", "Ta", "Ta", "Ta", "Ta", "Ta", "Ta", "Ta", "Ta", "Ta", "Ta"], "cartesian_positions_angstrom": [[-4.223, 6.768, -15.269], [-6.29, 4.711, -15.202], [-1.465, 5.414, -15.145], [1.076, 4.034, -15.126], [-0.956, 2.054, -15.073], [-3.562, 3.484, -14.999], [-4.594, 5.435, -13.319], [-5.856, 2.998, -12.916], [0.814, 5.603, -12.866], [1.169, 2.178, -12.831], [3.251, 4.13, -12.816], [-1.237, 3.719, -12.57], [-3.64, 3.913, -12.15], [1.067, 3.926, -11.123], [-6.989, 4.211, -11.115], [-1.772, 5.694, -10.182], [-1.852, 2.307, -10.01], [1.977, 2.017, -9.561], [-3.814, 5.979, -8.431], [-3.937, 2.031, -8.406], [-0.09, 2.001, -8.18], [-3.998, 3.998, -7.072], [0.022, -0.051, -7.004], [-0.004, 4.07, -7.01], [-5.978, 3.998, -5.722], [2.005, 3.987, -5.715], [-2.014, 4.021, -5.717], [-2.001, 6.003, -4.164], [2.001, 2.001, -4.164], [-2.001, 2.001, -4.164], [-4.002, 2.001, -2.616], [-4.002, 6.003, -2.616], [0.0, 2.001, -2.616], [-4.002, 4.002, -1.308], [0.0, 0.0, -1.308], [0.0, 4.002, -1.308], [-6.003, 4.002, 0.0], [2.001, 4.002, 0.0], [-2.001, 4.002, 0.0], [-2.001, 6.003, 1.549], [2.001, 2.001, 1.549], [-2.001, 2.001, 1.549], [-4.002, 2.001, 3.098], [-4.002, 6.003, 3.098], [0.0, 2.001, 3.098], [-4.002, 4.002, 4.406], [0.0, 0.0, 4.406], [0.0, 4.002, 4.406], [-6.01, 4.024, 5.676], [1.995, 4.041, 5.76], [-1.986, 3.95, 5.738], [-1.945, 6.02, 7.164], [1.939, 1.997, 7.232], [-1.992, 2.01, 7.391], [-3.988, 5.958, 8.63], [-0.062, 5.948, 8.842], [0.052, 1.812, 8.962], [-3.928, 4.063, 9.922], [-4.13, 7.766, 10.091], [0.154, 2.53, 11.239], [-0.325, 5.454, 11.302], [2.039, 4.197, 11.624], [-2.42, 6.85, 11.575], [-2.162, 3.664, 11.597], [-5.075, 4.915, 11.872], [-7.545, 4.535, 13.24], [-2.229, 1.908, 13.434], [-2.901, 5.225, 13.423], [-0.219, 3.889, 13.526], [-4.857, 3.168, 13.597], [2.388, 2.572, 13.526], [0.08, 2.197, 15.707], [-3.264, 6.912, 15.719], [-2.581, 3.544, 15.784], [2.081, 4.215, 15.786], [-5.252, 4.891, 15.796], [-0.578, 5.527, 15.824], [-5.597, 6.56, 18.078], [-2.932, 5.225, 18.06], [-0.261, 3.862, 18.082], [-7.592, 4.553, 18.051], [-4.924, 3.208, 18.064], [-2.253, 1.867, 18.08], [-5.276, 4.905, 20.342], [-2.586, 3.537, 20.356], [0.063, 2.213, 20.419], [-3.274, 6.889, 20.362], [-0.583, 5.522, 20.38], [2.062, 4.207, 20.424]]}, "structure_relaxed_in_r2scan": {"lattice_angstrom": [[4.002, 4.002, 0.0], [-8.004, 4.002, 0.0], [3.293, 0.447, 37.795]], "species": ["Ta", "Ta", "Ta", "Ta", "Ta", "Ta", "P", "Ta", "Ta", "Ta", "Ta", "Ta", "P", "P", "P", "In", "In", "In", "P", "P", "P", "Ga", "Ga", "Ga", "P", "P", "P", "In", "In", "In", "P", "P", "P", "Ga", "Ga", "Ga", "P", "P", "P", "In", "In", "In", "P", "P", "P", "Ga", "Ga", "Ga", "P", "P", "P", "In", "In", "In", "P", "P", "P", "Ga", "Ga", "Ga", "Ta", "P", "P", "P", "P", "Ta", "Ta", "Ta", "Ta", "Ta", "Ta", "Ta", "Ta", "Ta", "Ta", "Ta", "Ta", "Ta", "Ta", "Ta", "Ta", "Ta", "Ta", "Ta", "Ta", "Ta", "Ta", "Ta", "Ta"], "cartesian_positions_angstrom": [[-4.259, 6.777, -15.304], [-6.297, 4.723, -15.178], [-1.533, 5.415, -15.155], [1.038, 4.055, -15.121], [-0.988, 2.06, -15.06], [-3.588, 3.469, -15.0], [-4.564, 5.505, -13.285], [-5.94, 2.916, -12.937], [0.812, 5.621, -12.854], [1.162, 2.187, -12.83], [3.237, 4.146, -12.808], [-1.259, 3.739, -12.542], [-3.697, 3.913, -12.132], [1.02, 3.929, -11.106], [-7.007, 4.157, -11.094], [-1.822, 5.65, -10.119], [-1.862, 2.289, -9.993], [2.008, 1.994, -9.624], [-3.837, 5.967, -8.396], [-3.936, 2.039, -8.398], [-0.058, 1.998, -8.199], [-4.007, 3.99, -7.049], [0.017, -0.047, -7.008], [0.007, 4.062, -7.017], [-5.988, 4.0, -5.71], [2.009, 3.99, -5.709], [-2.007, 4.016, -5.713], [-2.001, 6.003, -4.164], [2.001, 2.001, -4.164], [-2.001, 2.001, -4.164], [-4.002, 2.001, -2.616], [-4.002, 6.003, -2.616], [0.0, 2.001, -2.616], [-4.002, 4.002, -1.308], [0.0, 0.0, -1.308], [0.0, 4.002, -1.308], [-6.003, 4.002, 0.0], [2.001, 4.002, 0.0], [-2.001, 4.002, 0.0], [-2.001, 6.003, 1.549], [2.001, 2.001, 1.549], [-2.001, 2.001, 1.549], [-4.002, 2.001, 3.098], [-4.002, 6.003, 3.098], [0.0, 2.001, 3.098], [-4.002, 4.002, 4.406], [0.0, 0.0, 4.406], [0.0, 4.002, 4.406], [-6.004, 4.03, 5.677], [2.001, 4.039, 5.748], [-1.988, 3.958, 5.733], [-1.916, 6.026, 7.169], [1.958, 2.002, 7.244], [-1.976, 2.004, 7.39], [-3.96, 6.0, 8.642], [-0.037, 5.953, 8.843], [0.072, 1.836, 8.965], [-3.887, 4.059, 9.861], [-4.096, 7.804, 10.116], [0.159, 2.53, 11.233], [-0.292, 5.448, 11.357], [2.04, 4.197, 11.642], [-2.371, 6.849, 11.575], [-2.191, 3.646, 11.605], [-5.094, 4.881, 11.826], [-7.61, 4.519, 13.259], [-2.271, 1.882, 13.478], [-2.919, 5.204, 13.444], [-0.237, 3.831, 13.529], [-4.873, 3.161, 13.636], [2.347, 2.534, 13.522], [0.019, 2.2, 15.726], [-3.311, 6.903, 15.732], [-2.634, 3.578, 15.791], [2.053, 4.204, 15.797], [-5.31, 4.885, 15.794], [-0.604, 5.534, 15.846], [-5.645, 6.567, 18.063], [-2.975, 5.236, 18.054], [-0.29, 3.869, 18.067], [-7.637, 4.561, 18.058], [-4.969, 3.228, 18.056], [-2.278, 1.872, 18.076], [-5.313, 4.925, 20.309], [-2.616, 3.554, 20.347], [0.037, 2.23, 20.392], [-3.3, 6.907, 20.349], [-0.604, 5.526, 20.362], [2.042, 4.211, 20.4]]}}, {"contact_face": "(211)", "contact_strains_percent": [4.2, -4.3], "area_angstrom2": 80.1, "formula": "Ga19In20P47Ta57", "electron_barrier_eV": 0.94, "hole_barrier_eV": 0.79, "interface_energy_J_per_m2": 0.14, "rough_electron_barriers_at_the_semiconductors_upper_and_lower_faces_from_the_field_in_its_middle_eV": [1.14, 0.75], "depth_of_the_deepest_atom_whose_bonding_differs_from_the_bulks_angstrom": 4.3, "k_mesh": [4, 4, 1], "largest_force_eV_per_angstrom": 0.11, "relaxation_settled": true, "thickest_mixed_layer_angstrom": 1.4, "contact_atoms": 57, "contact_atoms_over_3.6_angstrom_from_the_semiconductors": 30, "structure_from_the_learned_potential": {"lattice_angstrom": [[4.002, 8.004, 0.0], [-8.004, 4.002, 0.0], [-5.163, -0.579, 36.7]], "species": ["Ta", "Ta", "Ta", "Ta", "Ta", "Ta", "Ta", "Ta", "Ta", "Ta", "Ta", "Ta", "Ta", "Ta", "Ta", "Ta", "Ta", "Ta", "P", "P", "P", "P", "P", "P", "P", "In", "In", "In", "In", "In", "P", "P", "P", "P", "P", "Ga", "Ga", "Ga", "Ga", "Ga", "P", "P", "P", "P", "P", "In", "In", "In", "In", "In", "P", "P", "P", "P", "P", "Ga", "Ga", "Ga", "Ga", "Ga", "P", "P", "P", "P", "P", "In", "In", "In", "In", "In", "P", "P", "P", "P", "P", "Ga", "Ga", "Ga", "Ga", "Ga", "P", "P", "P", "P", "P", "In", "In", "In", "In", "In", "P", "P", "P", "P", "Ga", "P", "Ga", "Ga", "Ga", "Ta", "P", "Ta", "Ta", "P", "P", "P", "P", "Ta", "Ta", "Ta", "Ta", "Ta", "Ta", "Ta", "Ta", "Ta", "Ta", "Ta", "Ta", "Ta", "Ta", "Ta", "Ta", "Ta", "Ta", "Ta", "Ta", "Ta", "Ta", "Ta", "Ta", "Ta", "Ta", "Ta", "Ta", "Ta", "Ta", "Ta", "Ta", "Ta", "Ta", "Ta", "Ta"], "cartesian_positions_angstrom": [[-3.111, 4.587, -15.64], [-0.451, 9.914, -15.567], [-1.795, 7.236, -15.526], [2.259, 5.388, -15.47], [0.914, 2.673, -15.483], [3.596, 8.028, -15.497], [-1.627, 2.717, -14.297], [-5.474, 4.659, -14.286], [-2.818, 10.056, -14.233], [-4.24, 7.456, -14.228], [1.044, 8.084, -14.226], [-0.208, 5.411, -14.165], [-2.795, 5.328, -12.93], [-4.106, 2.552, -12.743], [0.388, 1.532, -12.738], [3.009, 6.829, -12.714], [-1.488, 7.902, -12.646], [1.702, 4.242, -12.338], [-5.096, 6.041, -12.254], [-0.734, 3.791, -12.229], [-3.789, 8.754, -12.166], [-2.001, 1.142, -12.165], [-6.467, 3.444, -12.141], [0.581, 6.609, -12.105], [-2.556, 3.952, -10.928], [-1.81, 9.639, -10.17], [-2.016, 6.437, -10.039], [-5.979, 6.653, -9.79], [1.966, 5.636, -9.743], [-2.072, 1.814, -9.618], [-3.857, 10.01, -8.468], [-3.967, 6.097, -8.367], [0.05, 1.967, -8.324], [-0.085, 6.026, -8.324], [-0.124, 9.946, -8.232], [-4.009, 4.054, -7.071], [-3.98, 8.056, -7.032], [0.07, -0.06, -7.058], [-0.048, 4.019, -7.017], [-0.011, 7.963, -6.943], [-5.978, 4.005, -5.721], [1.994, 4.016, -5.738], [2.048, 7.991, -5.734], [-2.03, 4.0, -5.725], [-2.017, 8.001, -5.679], [-2.001, 10.005, -4.164], [-6.003, 6.003, -4.164], [2.001, 6.003, -4.164], [-2.001, 2.001, -4.164], [-2.001, 6.003, -4.164], [0.0, 10.005, -2.616], [-4.002, 6.003, -2.616], [-4.002, 10.005, -2.616], [0.0, 2.001, -2.616], [0.0, 6.003, -2.616], [-4.002, 4.002, -1.308], [-4.002, 8.004, -1.308], [0.0, 0.0, -1.308], [0.0, 4.002, -1.308], [0.0, 8.004, -1.308], [-6.003, 4.002, 0.0], [2.001, 4.002, 0.0], [2.001, 8.004, 0.0], [-2.001, 4.002, 0.0], [-2.001, 8.004, 0.0], [-2.001, 10.005, 1.549], [-6.003, 6.003, 1.549], [2.001, 6.003, 1.549], [-2.001, 2.001, 1.549], [-2.001, 6.003, 1.549], [0.0, 10.005, 3.098], [-4.002, 6.003, 3.098], [-4.002, 10.005, 3.098], [0.0, 2.001, 3.098], [0.0, 6.003, 3.098], [-4.002, 4.002, 4.406], [-4.002, 8.004, 4.406], [0.0, 0.0, 4.406], [0.0, 4.002, 4.406], [0.0, 8.004, 4.406], [-5.978, 3.983, 5.664], [2.029, 3.996, 5.786], [1.989, 7.974, 5.686], [-2.024, 4.0, 5.739], [-2.011, 8.035, 5.715], [-2.587, 1.946, 7.201], [-1.497, 10.041, 7.243], [-5.958, 5.918, 7.264], [-2.1, 6.047, 7.263], [2.198, 6.039, 7.318], [-0.256, 1.748, 8.387], [0.023, 6.08, 8.757], [-3.636, 10.177, 8.791], [-4.041, 5.978, 8.994], [-0.45, 3.771, 9.355], [-3.86, 1.999, 10.143], [-0.223, 0.209, 10.175], [-0.8, 7.704, 10.312], [-2.952, 4.227, 10.347], [-2.239, 10.066, 10.77], [1.667, 3.929, 10.877], [-4.507, 6.44, 11.461], [-0.424, 5.003, 11.594], [-5.898, 4.174, 12.04], [-1.393, 2.652, 12.129], [-3.524, 8.624, 12.133], [0.896, 7.289, 12.293], [-3.847, 2.071, 12.736], [-0.491, 0.254, 12.818], [2.335, 5.357, 12.908], [-1.558, 7.456, 12.927], [1.046, 2.704, 12.999], [-2.841, 4.766, 13.052], [-2.665, 10.239, 14.006], [-0.011, 5.575, 14.378], [-4.06, 7.438, 14.331], [-5.331, 4.845, 14.345], [-1.325, 2.922, 14.566], [1.294, 8.204, 14.561], [-2.448, 5.658, 15.739], [1.523, 3.637, 15.698], [-3.82, 2.969, 15.663], [0.203, 0.924, 15.656], [-1.194, 8.355, 15.642], [2.921, 6.269, 15.629], [-0.904, 3.777, 17.164], [-4.917, 5.727, 17.056], [-2.235, 1.113, 17.134], [-6.257, 3.048, 16.957], [0.429, 6.436, 17.064], [-3.597, 8.387, 17.026], [0.642, 1.803, 18.42], [-3.386, 3.848, 18.461], [3.313, 7.138, 18.367], [-0.715, 9.192, 18.419], [1.968, 4.482, 18.413], [-2.039, 6.525, 18.46], [-5.821, 3.903, 19.782], [-1.836, 1.933, 19.801], [-3.163, 9.235, 19.745], [0.839, 7.259, 19.761], [-4.505, 6.567, 19.798], [-0.495, 4.6, 19.812]]}, "structure_relaxed_in_r2scan": {"lattice_angstrom": [[4.002, 8.004, 0.0], [-8.004, 4.002, 0.0], [-5.173, -0.67, 36.76]], "species": ["Ta", "Ta", "Ta", "Ta", "Ta", "Ta", "Ta", "Ta", "Ta", "Ta", "Ta", "Ta", "Ta", "Ta", "Ta", "Ta", "Ta", "Ta", "P", "P", "P", "P", "P", "P", "P", "In", "In", "In", "In", "In", "P", "P", "P", "P", "P", "Ga", "Ga", "Ga", "Ga", "Ga", "P", "P", "P", "P", "P", "In", "In", "In", "In", "In", "P", "P", "P", "P", "P", "Ga", "Ga", "Ga", "Ga", "Ga", "P", "P", "P", "P", "P", "In", "In", "In", "In", "In", "P", "P", "P", "P", "P", "Ga", "Ga", "Ga", "Ga", "Ga", "P", "P", "P", "P", "P", "In", "In", "In", "In", "In", "P", "P", "P", "P", "Ga", "P", "Ga", "Ga", "Ga", "Ta", "P", "Ta", "Ta", "P", "P", "P", "P", "Ta", "Ta", "Ta", "Ta", "Ta", "Ta", "Ta", "Ta", "Ta", "Ta", "Ta", "Ta", "Ta", "Ta", "Ta", "Ta", "Ta", "Ta", "Ta", "Ta", "Ta", "Ta", "Ta", "Ta", "Ta", "Ta", "Ta", "Ta", "Ta", "Ta", "Ta", "Ta", "Ta", "Ta", "Ta", "Ta"], "cartesian_positions_angstrom": [[-3.098, 4.706, -15.667], [-0.461, 10.016, -15.599], [-1.792, 7.325, -15.5], [2.236, 5.447, -15.531], [0.89, 2.76, -15.553], [3.565, 8.094, -15.6], [-1.672, 2.809, -14.361], [-5.475, 4.788, -14.354], [-2.823, 10.2, -14.262], [-4.203, 7.573, -14.225], [1.057, 8.197, -14.245], [-0.168, 5.531, -14.152], [-2.817, 5.354, -12.938], [-4.231, 2.467, -12.7], [0.258, 1.441, -12.926], [2.929, 6.766, -12.833], [-1.526, 7.897, -12.584], [1.65, 4.171, -12.457], [-5.105, 6.047, -12.254], [-0.76, 3.789, -12.287], [-3.814, 8.821, -12.135], [-2.029, 1.102, -12.112], [-6.478, 3.517, -12.154], [0.594, 6.639, -12.025], [-2.575, 3.93, -10.966], [-1.77, 9.588, -10.128], [-2.031, 6.405, -10.04], [-5.953, 6.666, -9.804], [1.952, 5.611, -9.772], [-2.053, 1.835, -9.594], [-3.863, 9.99, -8.492], [-3.964, 6.079, -8.353], [0.087, 1.966, -8.34], [-0.091, 6.004, -8.332], [-0.1, 9.941, -8.205], [-4.012, 4.045, -7.044], [-3.982, 8.055, -7.034], [0.068, -0.076, -7.081], [-0.041, 4.008, -7.019], [0.003, 7.937, -6.942], [-5.99, 4.002, -5.721], [1.995, 4.013, -5.737], [2.058, 7.989, -5.737], [-2.025, 4.0, -5.72], [-2.012, 8.002, -5.684], [-2.001, 10.005, -4.164], [-6.003, 6.003, -4.164], [2.001, 6.003, -4.164], [-2.001, 2.001, -4.164], [-2.001, 6.003, -4.164], [0.0, 10.005, -2.616], [-4.002, 6.003, -2.616], [-4.002, 10.005, -2.616], [0.0, 2.001, -2.616], [0.0, 6.003, -2.616], [-4.002, 4.002, -1.308], [-4.002, 8.004, -1.308], [0.0, 0.0, -1.308], [0.0, 4.002, -1.308], [0.0, 8.004, -1.308], [-6.003, 4.002, 0.0], [2.001, 4.002, 0.0], [2.001, 8.004, 0.0], [-2.001, 4.002, 0.0], [-2.001, 8.004, 0.0], [-2.001, 10.005, 1.549], [-6.003, 6.003, 1.549], [2.001, 6.003, 1.549], [-2.001, 2.001, 1.549], [-2.001, 6.003, 1.549], [0.0, 10.005, 3.098], [-4.002, 6.003, 3.098], [-4.002, 10.005, 3.098], [0.0, 2.001, 3.098], [0.0, 6.003, 3.098], [-4.002, 4.002, 4.406], [-4.002, 8.004, 4.406], [0.0, 0.0, 4.406], [0.0, 4.002, 4.406], [0.0, 8.004, 4.406], [-5.987, 3.988, 5.665], [2.034, 4.014, 5.79], [2.01, 7.994, 5.674], [-2.019, 4.021, 5.727], [-2.017, 8.082, 5.701], [-2.586, 1.969, 7.175], [-1.469, 10.067, 7.268], [-5.987, 5.924, 7.263], [-2.074, 6.09, 7.225], [2.244, 6.072, 7.312], [-0.278, 1.842, 8.44], [0.043, 6.172, 8.685], [-3.576, 10.198, 8.854], [-4.033, 6.004, 8.965], [-0.398, 3.931, 9.362], [-3.919, 2.032, 10.309], [-0.105, 0.299, 10.224], [-0.606, 7.729, 10.411], [-2.947, 4.27, 10.286], [-2.289, 10.13, 10.93], [1.566, 3.848, 10.963], [-4.503, 6.421, 11.448], [-0.556, 4.792, 11.812], [-5.682, 4.21, 12.142], [-1.496, 2.47, 12.188], [-3.533, 8.58, 12.226], [0.899, 7.166, 12.344], [-4.021, 2.013, 12.95], [-0.405, 0.128, 12.912], [2.315, 5.255, 12.981], [-1.59, 7.37, 12.974], [1.015, 2.57, 13.068], [-2.979, 4.66, 13.073], [-2.72, 10.134, 14.192], [-0.041, 5.501, 14.449], [-4.105, 7.397, 14.427], [-5.372, 4.791, 14.499], [-1.349, 2.894, 14.594], [1.264, 8.122, 14.611], [-2.498, 5.605, 15.798], [1.484, 3.562, 15.797], [-3.858, 2.906, 15.781], [0.141, 0.856, 15.725], [-1.21, 8.281, 15.733], [2.86, 6.206, 15.706], [-0.952, 3.714, 17.21], [-4.959, 5.683, 17.132], [-2.278, 1.053, 17.201], [-6.316, 3.006, 17.04], [0.376, 6.372, 17.14], [-3.646, 8.34, 17.073], [0.6, 1.787, 18.484], [-3.42, 3.833, 18.504], [3.268, 7.119, 18.442], [-0.759, 9.156, 18.461], [1.92, 4.448, 18.467], [-2.074, 6.502, 18.49], [-5.832, 3.92, 19.821], [-1.849, 1.939, 19.86], [-3.19, 9.224, 19.762], [0.801, 7.254, 19.803], [-4.531, 6.563, 19.836], [-0.503, 4.593, 19.874]]}}], "notes_on_the_results": {"notes": ["in cells 1, 2, 3 and 4 the two interfaces together are rich in the semiconductor's anions, as the search could choose among a face's endings and add atoms; a real contact with fewer to draw on could have another barrier", "in 1 of its 4 cells the two crystals have mixed, so the interface isn't abrupt: the barrier there is that of the mixed layer found, and not of the contact's own crystal and face, and the interface energy includes the heat of that reaction, as far as this thin cell and short search let it go", "the search could add or remove atoms at the chemical potentials given, as if from a reservoir, and the interface energy includes what that gained; had the two crystals been their only source, with pure elements left over or the alloy's proportions shifted, the same cells would give 0.32 J/m², or less if those elements reacted in turn", "along (001) this ordered alloy is a stack of pure planes, and the search tried only three of each face's four endings, so which parent compound's layer meets the contact, and a surplus of up to a plane, may come from that limit or from only a slight preference"]}, "run_times": ["structure search with the learned potential PET-MAD, 7 runs (89 to 171 atoms): 384 to 626 s each on 16 vCPUs (AMD EPYC, Intel Xeon).", "r²SCAN relaxation in our DFT code, 4 runs (89 to 146 atoms): 302 to 646 s each on 16 vCPUs (AMD EPYC, Intel Xeon).", "r²SCAN single point in our DFT code (143 atoms): 2,805 s on 16 vCPUs (Intel Xeon).", "r²SCAN single point in our DFT code, 3 runs (89 to 146 atoms): 182 to 362 s each on 16 vCPUs (AMD EPYC, Intel Xeon)."]}